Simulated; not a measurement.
{"formula": "Sr5Mg4Zn", "space_group": "P4/mmm", "property": "optical response and colour of a metal", "method": {"name": "r²SCAN", "program": "dft", "known_error": "In our tests on 21 metals, its reflectance near 633 nm missed the measured one by 4 percentage points in the median, but by 19 to 28 in copper, TiN and AuAl₂, and in an earlier test by 38 in VN."}, "notes": ["The spectrum is that of independent particles, without local fields or spin–orbit coupling. The free electrons' damping isn't calculated, but taken as 0.1 eV. The transitions between bands are smeared by 0.1 eV, and their lifetimes, which would smooth peaks and dips, are left out.", "A reflectance is a flat surface's at normal incidence, and the colour is that of its mirror reflection in daylight. They and ε are means over polarisations. The film is free-standing and has that mean ε, and the sunlight is AM1.5G. The sphere is far smaller than the wavelength, and a value for a range is a mean over photon energy. The dip is the lowest clear local minimum from 390 to 750 nm, and its place is only rough.", "The lowest plasmon is taken as the first energy at which ε₁ rises through zero with an ε₂ under 2, or under 5 if that zero is sharp. The strongest peak of energy loss can lie far higher. Over 8 eV ε₁ often grazes zero, so the plasmon can be many eV wide, and another zero could have counted. Its energy hasn't been tested against measurement."], "structure": {"cell": {"a": 4.07, "c": 21.3}, "sites": [["Sr", "1a", 0, 0, 0], ["Sr", "2g", 0, 0, 0.2057], ["Sr", "2g", 0, 0, 0.4125], ["Mg", "2h", 0.5, 0.5, 0.1031], ["Mg", "2h", 0.5, 0.5, 0.3077], ["Zn", "1d", 0.5, 0.5, 0.5]], "relaxed_in": "r²SCAN", "starting_structure": "a calculated one from the Alexandria database"}, "values": {"unscreened_plasma_energy_of_free_electrons_eV": 4.24, "polarisation_of_plasmon_and_onset": "none, as they are those of the mean ε", "lowest_plasmon_eV": 8.86, "interband_onset_eV": null, "reflectance_percent": {"450 nm": 58, "550 nm": 60, "633 nm": 56, "650 nm": 55}, "permittivity_at_633_nm": {"ε1": -5.1, "ε2": 11}, "dip_in_reflectance": {"wavelength_nm": 690, "reflectance_percent": 54}, "interband_ε2": {"0.5 eV": 62, "0.75 eV": 23, "1 eV": 12, "1.25 eV": 9.8, "1.5 eV": 9.5, "2 eV": 11, "3 eV": 5.0, "5 eV": 1.8}, "plasmonic_quality_−ε1/ε2_at_633_nm": 0.45, "colour_CIELAB": {"L*": 82, "a*": -5, "b*": 1, "C*": 5}, "sunlight_absorbed_by_an_opaque_piece_percent": 34, "daylight_through_a_10_nm_film_percent": 38, "width_of_hyperbolic_range_eV": 0.0, "absorption_of_a_small_sphere_in_water_um2_per_um3": {"400 to 700 nm": 36, "700 to 1350 nm": 9.4}, "mean_interband_ε2_from_800_to_2500_nm": 19}, "ground_state": {"method": "r²SCAN", "program": "dft", "energy_above_hull_meV_per_atom": 42, "magnetic_order": "none"}, "notes_on_the_results": {"notes": ["With the transitions between bands, the lowest plasmon lies at 8.86 eV, where the mean ε₁ rises through zero and ε₂, with the free electrons' part, is 0.45.", "The mean ε₂ of the transitions between bands is already over 1 at 0.3 eV, the lowest energy that is looked at, so no onset is given. A clear window, in which it stays under 1 just above the plasmon, is looked for only where the plasmon lies under 5 eV.", "At 633 nm, depending on the polarisation, it reflects 55% across c and 58% along c, a contrast of 3 points.", "Between 0.5 and 5 eV, a small sphere of it in water absorbs with its most prominent peak at 4.44 eV, where its cross-section for each volume is 186 μm² per μm³ and ε is −2.9 + 2.1i for the polarisation that absorbs most. The sphere's plasmon needs ε₁ near −3.5 and a small ε₂."]}, "run_times": {"this_property": ["r²SCAN single point with independent-particle optics (10 atoms, 162 k-points, 175 bands, k·p interpolation between the k-points): 2.1 min on 4 vCPUs (AMD EPYC)."]}}